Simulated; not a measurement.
{"formula": "SrCd(SeO3)2", "space_group": "P2_1/c", "property": "effective masses", "method": {"name": "r²SCAN without spin–orbit coupling or phonons, as the bare bands' conductivity masses, averaged over each edge's carriers at 300 K", "program": "The DFT code and BoltzTraP2 26.3.1", "known_error": "We have no test on bands as narrow as its holes', whose masses depend strongly on the functional, and whose real carriers often hop as small polarons, while in our tests the electrons' masses of 12 semiconductors were 8% off HSE06's."}, "notes": ["A carrier's mass is the harmonic mean over directions.", "The distance to the next band is the least at one k-point, among the states within 0.1 eV of the edge.", "Coordinates of k are in the reciprocal axes of the conventional cell.", "The remaining notes are on the crystal's structure and ground state.", "The gap in r²SCAN is typically 20 to 30% too narrow, by our tests."], "caution": "Some of these results are doubtful; see the notes after them.", "values": {"electron_mass_mₑ": 2.6, "electron_masses_by_direction_mₑ": {"at 18° from [10−1]": 1.9, "at 28° from [101]": 3.2, "along b": 3.3}, "electron_density_of_states_mass_mₑ": 3.7, "effective_density_of_conduction_states_at_300_K_per_cm3": 1.8e+20, "conduction_bottom_at": "near k = (0.33, 0.08, −0.78)", "distance_to_the_next_conduction_band_eV": 0.0, "hole_mass_mₑ": 5.1, "hole_masses_by_direction_mₑ": {"at 24° from a": 3.0, "at 21° from [101]": 6.5, "along b": 9.7}, "hole_density_of_states_mass_mₑ": 6.3, "effective_density_of_valence_states_at_300_K_per_cm3": 3.9e+20, "valence_top_at": "near k = (0.5, 0.25, 0)", "distance_to_the_next_valence_band_eV": 0.0}, "structure": {"cell": {"a": 4.513, "b": 15.142, "c": 10.441, "beta": 112.95}, "sites": [["Sr", "4e", 0.2095, 0.1167, 0.4686], ["Cd", "4e", 0.0303, 0.1484, 0.8001], ["Se", "4e", 0.1352, 0.7024, 0.4205], ["Se", "4e", 0.4479, 0.0064, 0.2235], ["O", "4e", 0.0672, 0.001, 0.218], ["O", "4e", 0.0807, 0.2041, 0.254], ["O", "4e", 0.157, 0.202, 0.0138], ["O", "4e", 0.2246, 0.6869, 0.9378], ["O", "4e", 0.3444, 0.534, 0.107], ["O", "4e", 0.4833, 0.1067, 0.7684]], "relaxed_in": "r²SCAN", "starting_structure": "a measured one from the Crystallography Open Database"}, "ground_state": {"method": "r²SCAN", "program": "dft", "energy_above_hull_meV_per_atom": 0, "magnetic_order": "none"}, "notes_on_the_results": {"notes": ["HSE06 puts the valence top at zone-boundary point k = (0.5, 0.5, 0), so the holes' masses may differ from these."]}, "run_times": {"this_property": ["r²SCAN single point with band energies, 7 runs (40 atoms, 16 k-points): from 19 s (bands at 2 k-points) to 5.4 min (bands at 209 k-points) on 16 vCPUs (Intel Xeon), summing to 17 min.", "BoltzTraP2, band interpolation and Boltzmann transport (40 atoms, 16 bands, 502 irreducible k-points): 14 s on 4 vCPUs (AMD EPYC).", "Together these used 4.5 vCPU-hours."]}}